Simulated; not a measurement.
{"formula": "BPO4", "space_group": "I-4", "property": "an insulator's onset of absorption, refractive index and limiting solar efficiency", "method": {"name": "an absorption spectrum, starting from the crystal as relaxed in r²SCAN", "program": "dft", "settings": {"gap": "own", "wavelength": 589, "thickness": 500}, "run_in": "r²SCAN", "by_quantity": ["optical gap: r²SCAN with independent particles and r²SCAN's gap, where absorption reaches 1 per μm; by direct transitions alone, 0.99 eV above the indirect gap", "birefringence: r²SCAN with independent particles and r²SCAN's gap, at 589 nm; in size", "birefringence: r²SCAN with independent particles and r²SCAN's gap, at long wavelengths; in size", "electronic permittivity: r²SCAN with independent particles and r²SCAN's gap; a mean over directions", "refractive index: r²SCAN with independent particles and r²SCAN's gap, at 589 nm; a mean over directions", "refractive index: r²SCAN with independent particles and r²SCAN's gap, at long wavelengths; a mean over directions"], "in_general": "Direct transitions are summed as independent particles, usually on r²SCAN's bands, and all are moved by one shift, to the chosen method's least direct gap. Excitons, local fields, phonons and spin–orbit coupling are left out. Abbe numbers are typically a quarter too high, and absorption near the edge is often only half the measured. The DFT code gives the shifted dielectric function and the gap's transitions, from few k-points, since it interpolates by k·p theory. Our own scripts work out the absorption, indices, Kane energy and a film's limiting efficiency under NREL's ASTM G173 spectrum."}, "values": {"photon_energy_at_which_absorption_reaches_1_per_μm_in_eV": "9.25 (by direct transitions alone, 0.99 eV above the indirect gap)", "height_of_the_onset_of_absorption_above_the_band_gap_in_eV": 0.99, "Kane_energy_of_the_transition_across_the_least_direct_gap_in_eV": 0.15, "spread_of_the_onset_of_absorption_between_polarisations_in_eV": 0.02, "absorption_coefficient_at_589_nm_in_per_μm": 0, "limiting_solar_efficiency_of_a_film_500_nm_thick_in_%": 0, "refractive_index_at_589_nm": 1.63, "refractive_index_at_589_nm_if_that_lies_below_the_direct_gap": 1.63, "long-wave_refractive_index_by_independent_particles": 1.61, "electronic_permittivity_by_independent_particles": 2.61, "birefringence_at_589_nm": 0.014, "birefringence_at_589_nm_if_that_lies_below_the_direct_gap": 0.014, "long-wave_birefringence_by_independent_particles": 0.013, "Abbe_number": 84.6}, "structure": {"cell": {"a": 4.352, "c": 6.659}, "sites": [["B", "2a", 0, 0, 0], ["P", "2c", 0, 0.5, 0.25], ["O", "8g", 0.1387, 0.2414, 0.1231]], "relaxed_in": "r²SCAN", "starting_structure": "a measured one from the Crystallography Open Database"}, "notes_on_the_results": {"notes": ["Optical spectrum by independent particles, in the DFT code with r²SCAN, without excitons, local fields, phonons or spin–orbit coupling. The least direct gap is the same as in r²SCAN, 8.47 eV. The band gap in r²SCAN is 8.26 eV, and without phonons nothing is absorbed between the two.", "The transition across r²SCAN's least direct gap, at Γ, is weak: its Kane energy 2|p|²/m is 0.15 eV, as a mean over polarisations (0.22 across c and 0.00 along c). That is summed over the 2 transitions within about 0.03 eV of the lowest. The first one at that point whose mean Kane energy is 1 eV or more lies 0.87 eV higher.", "Averaged over polarisations, absorption reaches 1 per μm (10⁴ cm⁻¹) at 9.25 eV, which is 0.99 eV above the band gap of 8.26 eV, and 10 per μm at 9.66 eV. At 589 nm (2.10 eV) there is none. Direct absorption that is under 1 per μm, but can still matter in a thick piece, begins at the least direct gap of 8.47 eV.", "The polarisations' onsets lie close together: their spread, from where one reaches 1 per μm to where all do, is 0.02 eV.", "Up to 15 eV, the mean ε₂ has a peak of 4.8 at 11.2 eV.", "With the ions held, the mean permittivity is 2.61 in the static limit, for a long-wave index of 1.61 and a birefringence of 0.013. At 589 nm the mean refractive index is 1.63 (1.63 across c and 1.62 along c), with a birefringence of 0.014. The mean index rises by 0.0074 from 656 to 486 nm, for an Abbe number of 84.6.", "So wide a gap takes little sunlight: a film 500 nm thick would have a limiting efficiency of 0.0%."]}, "run_times": {"this_calculation": ["r²SCAN single point with independent-particle optics, 2 runs (6 atoms, 245 k-points): 8 s (1 k-point for the optics, 14 empty bands) and 20 s (19 empty bands) on 4 vCPUs (AMD EPYC)."]}}